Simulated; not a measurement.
{"formula": "AgCuPO4", "space_group": "P2_1/c", "property": "phonon spectrum", "method": {"name": "harmonic phonons by finite displacements in r²SCAN", "program": "The DFT code for the forces and phonopy 4.13 for the interpolation, with our own scripts for the force constants and sums", "known_error": "In our tests of r²SCAN on magnetic insulators, mostly with a U, the highest optical frequency at Γ, without any longitudinal shift, was typically 1% from the measured one and at worst 35% (17 crystals), and the entropy, which lacks the spins' part, up to 22% too low (4)."}, "notes": ["The force constants are from frozen waves at 8 distinct wavevectors, on a superlattice that is at least 11 Å across.", "The LO–TO splitting is from Born charges and ε∞ found by perturbation theory with PBEsol+U, on the crystal as relaxed in PBEsol+U, with a U of 7 eV on Cu, so the longitudinal modes and the highest frequency are less sure than the rest.", "The sums over the modes are given whether or not the crystal survives to each temperature, and leave out anharmonicity, thermal expansion and the spins' part.", "An instability between the calculated wavevectors could be missed, as could a weak one to a uniform strain.", "The Debye temperature is that of a Debye spectrum with the same mean frequency, and can lie far from the usual one, which rests on the sound waves.", "The dispersion's lines are in the reciprocal axes of the conventional cell, and run from Γ up to the wave that doubles the primitive cell. A point with * is interpolated, which is least sure for the lowest branches, and can make a real mode imaginary. At ζ = 0 the longitudinal modes have their shift for that direction.", "Wavevectors q are in the reciprocal axes of the conventional cell.", "The remaining notes are on the crystal's structure and ground state.", "r²SCAN binds monovalent Cu in oxides too weakly against divalent Cu and the metal, by about 0.1 eV for each Cu atom in our test against measurement. So it makes Cu₂O unstable against CuO and Cu, though the real one is stable.", "r²SCAN can choose the wrong magnetic order, or give one to a crystal that really has none."], "caution": "The crystal's structure or ground state is in some doubt; see the notes after the results.", "values": {"has_imaginary_modes": false, "highest_frequency_cm-1": 1097, "optical_frequencies_at_gamma_cm-1": [46, 52, 66, 67, 68, 70, 74, 79, 80, 82, 84, 90, 99, 100, 116, 117, 127, 137, 138, 147, 148, 150, 155, 163, 168, 180, 182, 195, 202, 204, 208, 231, 235, 256, 263, 273, 276, 293, 295, 302, 304, 314, 325, 331, 334, 383, 407, 409, 424, 450, 477, 485, 494, 506, 516, 520, 526, 541, 543, 570, 583, 591, 602, 612, 632, 883, 899, 920, 938, 940, 945, 945, 946, 1020, 1021, 1043, 1056, 1060, 1070, 1081, 1084], "frequencies_at_zone_boundary_cm-1": {"q = (1/2, 0, 0)": [38, 38, 45, 48, 51, 64, 67, 71, 72, 73, 79, 81, 86, 88, 98, 100, 104, 106, 108, 121, 135, 138, 144, 145, 155, 161, 165, 172, 176, 193, 196, 196, 206, 209, 240, 244, 251, 260, 276, 285, 295, 298, 300, 302, 312, 321, 327, 332, 387, 409, 410, 420, 451, 478, 488, 493, 506, 514, 520, 521, 546, 558, 571, 580, 591, 604, 616, 629, 885, 920, 920, 936, 940, 944, 945, 948, 1020, 1030, 1047, 1050, 1073, 1078, 1082, 1093], "q = (1/2, 0, 1/2)": [41, 41, 50, 50, 62, 62, 66, 66, 68, 68, 80, 80, 86, 86, 93, 93, 108, 108, 129, 129, 135, 135, 149, 149, 154, 154, 173, 173, 188, 188, 197, 197, 207, 207, 230, 230, 260, 260, 267, 267, 293, 293, 303, 303, 322, 322, 335, 335, 400, 400, 413, 413, 463, 463, 491, 491, 516, 516, 519, 519, 552, 552, 574, 574, 604, 604, 619, 619, 895, 895, 927, 927, 946, 946, 950, 950, 1031, 1031, 1059, 1059, 1066, 1066, 1089, 1089], "q = (0, 0, 1/2)": [45, 45, 46, 46, 60, 60, 70, 70, 74, 74, 82, 82, 94, 94, 101, 101, 102, 102, 116, 116, 136, 136, 144, 144, 158, 158, 165, 165, 187, 187, 189, 189, 219, 219, 224, 224, 265, 265, 276, 276, 294, 294, 302, 302, 322, 322, 332, 332, 397, 397, 417, 417, 464, 464, 490, 490, 515, 515, 522, 522, 543, 543, 577, 577, 603, 603, 624, 624, 889, 889, 929, 929, 944, 944, 952, 952, 1038, 1038, 1045, 1045, 1077, 1077, 1090, 1090], "q = (1/2, 1/2, 1/2)": [48, 48, 55, 55, 60, 60, 61, 61, 76, 76, 83, 83, 84, 84, 92, 92, 114, 114, 117, 117, 141, 141, 160, 160, 161, 161, 173, 173, 185, 185, 194, 194, 236, 236, 249, 249, 256, 256, 257, 257, 285, 285, 288, 288, 316, 316, 330, 330, 393, 393, 415, 415, 483, 483, 484, 484, 516, 516, 518, 518, 551, 551, 567, 567, 605, 605, 618, 618, 888, 888, 935, 935, 944, 944, 967, 967, 1030, 1030, 1039, 1039, 1076, 1076, 1088, 1088], "q = (1/2, 1/2, 0)": [48, 48, 54, 54, 60, 60, 63, 63, 74, 74, 80, 80, 87, 87, 96, 96, 108, 108, 126, 126, 134, 134, 155, 155, 174, 174, 178, 178, 181, 181, 206, 206, 225, 225, 230, 230, 261, 261, 266, 266, 285, 285, 288, 288, 314, 314, 338, 338, 387, 387, 419, 419, 480, 480, 487, 487, 514, 514, 519, 519, 553, 553, 568, 568, 602, 602, 617, 617, 888, 888, 935, 935, 945, 945, 978, 978, 1025, 1025, 1043, 1043, 1061, 1061, 1093, 1093], "q = (0, 1/2, 1/2)": [50, 50, 54, 54, 61, 61, 67, 67, 74, 74, 75, 75, 91, 91, 91, 91, 116, 116, 128, 128, 142, 142, 145, 145, 166, 166, 167, 167, 193, 193, 196, 196, 235, 235, 238, 238, 254, 254, 260, 260, 285, 285, 289, 289, 321, 321, 330, 330, 391, 391, 417, 417, 483, 483, 483, 483, 519, 519, 521, 521, 545, 545, 567, 567, 608, 608, 615, 615, 893, 893, 933, 933, 943, 943, 965, 965, 1029, 1029, 1047, 1047, 1065, 1065, 1092, 1092], "q = (0, 1/2, 0)": [52, 52, 55, 55, 60, 60, 64, 64, 75, 75, 80, 80, 84, 84, 98, 98, 106, 106, 125, 125, 137, 137, 157, 157, 167, 167, 170, 170, 194, 194, 197, 197, 226, 226, 239, 239, 259, 259, 268, 268, 285, 285, 289, 289, 315, 315, 334, 334, 387, 387, 420, 420, 479, 479, 486, 486, 514, 514, 524, 524, 547, 547, 568, 568, 603, 603, 616, 616, 893, 893, 934, 934, 944, 944, 979, 979, 1025, 1025, 1046, 1046, 1066, 1066, 1086, 1086]}, "dispersion_cm-1": {"(ζ, 0, 0)": {"ζ = 0": [0, 0, 0, 46, 52, 66, 67, 68, 70, 74, 79, 80, 82, 84, 90, 99, 100, 116, 122, 127, 138, 147, 148, 150, 155, 160, 163, 168, 180, 182, 195, 202, 204, 207, 232, 235, 256, 263, 273, 276, 293, 295, 302, 304, 314, 325, 334, 336, 383, 407, 409, 424, 450, 477, 485, 494, 506, 516, 520, 526, 543, 553, 570, 583, 592, 602, 612, 632, 883, 917, 920, 938, 940, 945, 946, 946, 1021, 1029, 1043, 1056, 1070, 1078, 1081, 1084], "ζ = 1/4*": [22, 22, 42, 54, 56, 62, 63, 66, 70, 73, 78, 80, 82, 84, 91, 100, 102, 116, 120, 126, 136, 139, 147, 147, 155, 160, 166, 166, 180, 188, 194, 200, 203, 210, 235, 245, 249, 261, 276, 278, 294, 296, 301, 303, 318, 320, 331, 333, 385, 408, 409, 422, 450, 478, 487, 494, 506, 515, 520, 524, 545, 556, 571, 582, 591, 603, 614, 631, 884, 919, 920, 937, 940, 944, 945, 947, 1021, 1029, 1044, 1053, 1072, 1080, 1080, 1088], "ζ = 1/2": [38, 38, 45, 48, 51, 64, 67, 71, 72, 73, 79, 81, 86, 88, 98, 100, 104, 106, 108, 121, 135, 138, 144, 145, 155, 161, 165, 172, 176, 193, 196, 196, 206, 209, 240, 244, 251, 260, 276, 285, 295, 298, 300, 302, 312, 321, 327, 332, 387, 409, 410, 420, 451, 478, 488, 493, 506, 514, 520, 521, 546, 558, 571, 580, 591, 604, 616, 629, 885, 920, 920, 936, 940, 944, 945, 948, 1020, 1030, 1047, 1050, 1073, 1078, 1082, 1093]}, "(0, ζ, 0)": {"ζ = 0": [0, 0, 0, 46, 54, 66, 67, 68, 70, 74, 79, 82, 83, 84, 90, 99, 100, 116, 117, 128, 137, 139, 147, 148, 150, 155, 165, 168, 180, 182, 195, 202, 204, 208, 231, 235, 256, 263, 273, 276, 295, 302, 304, 312, 325, 330, 331, 334, 383, 407, 409, 425, 450, 477, 485, 495, 506, 516, 520, 531, 541, 544, 570, 583, 591, 602, 612, 635, 899, 901, 920, 938, 945, 945, 946, 961, 1020, 1021, 1052, 1056, 1060, 1078, 1081, 1084], "ζ = 1/4*": [35, 42, 51, 55, 61, 63, 64, 66, 73, 75, 78, 78, 84, 87, 95, 100, 101, 108, 113, 115, 134, 134, 148, 158, 160, 171, 174, 177, 177, 188, 194, 197, 220, 222, 235, 243, 243, 250, 270, 282, 286, 291, 300, 304, 322, 326, 327, 337, 385, 395, 417, 422, 462, 475, 487, 491, 508, 513, 518, 530, 546, 553, 567, 576, 593, 604, 613, 630, 895, 896, 927, 934, 943, 944, 967, 971, 1019, 1026, 1045, 1054, 1064, 1076, 1080, 1084], "ζ = 1/2": [52, 52, 55, 55, 60, 60, 64, 64, 75, 75, 80, 80, 84, 84, 98, 98, 106, 106, 125, 125, 137, 137, 157, 157, 167, 167, 170, 170, 194, 194, 197, 197, 226, 226, 239, 239, 259, 259, 268, 268, 285, 285, 289, 289, 315, 315, 334, 334, 387, 387, 420, 420, 479, 479, 486, 486, 514, 514, 524, 524, 547, 547, 568, 568, 603, 603, 616, 616, 893, 893, 934, 934, 944, 944, 979, 979, 1025, 1025, 1046, 1046, 1066, 1066, 1086, 1086]}, "(0, 0, ζ)": {"ζ = 0": [0, 0, 0, 46, 52, 66, 67, 68, 70, 74, 79, 80, 82, 84, 90, 99, 100, 116, 123, 127, 138, 145, 147, 148, 155, 163, 168, 172, 180, 184, 195, 202, 204, 207, 231, 235, 256, 263, 274, 276, 293, 295, 302, 304, 314, 325, 334, 343, 383, 407, 409, 424, 450, 477, 489, 494, 506, 517, 520, 526, 542, 543, 570, 583, 602, 605, 612, 632, 883, 899, 920, 938, 940, 945, 946, 957, 1021, 1043, 1044, 1056, 1070, 1081, 1082, 1084], "ζ = 1/4*": [24, 30, 46, 52, 54, 63, 67, 68, 69, 73, 79, 81, 83, 88, 93, 101, 105, 112, 117, 126, 128, 138, 148, 154, 158, 159, 161, 178, 182, 187, 191, 195, 201, 215, 227, 240, 256, 259, 277, 278, 293, 294, 302, 303, 316, 325, 332, 338, 388, 404, 411, 422, 454, 473, 488, 493, 509, 519, 519, 525, 542, 543, 572, 581, 601, 608, 613, 631, 884, 895, 923, 936, 941, 945, 948, 956, 1026, 1043, 1045, 1050, 1072, 1082, 1085, 1086], "ζ = 1/2": [45, 45, 46, 46, 60, 60, 70, 70, 74, 74, 82, 82, 94, 94, 101, 101, 102, 102, 116, 116, 136, 136, 144, 144, 158, 158, 165, 165, 187, 187, 189, 189, 219, 219, 224, 224, 265, 265, 276, 276, 294, 294, 302, 302, 322, 322, 332, 332, 397, 397, 417, 417, 464, 464, 490, 490, 515, 515, 522, 522, 543, 543, 577, 577, 603, 603, 624, 624, 889, 889, 929, 929, 944, 944, 952, 952, 1038, 1038, 1045, 1045, 1077, 1077, 1090, 1090]}}, "density_of_states": {"bin_width_cm-1": 100, "percent_of_modes": [19, 19, 13, 8, 7, 10, 4, 0, 2, 7, 10]}, "mean_frequency_cm-1": 408, "mean_frequency_by_element_cm-1": {"Ag": 83, "Cu": 191, "P": 617, "O": 491}, "debye_temperature_of_the_mean_frequency_K": 782, "widest_gap_cm-1": 248, "branch_groups": [{"branches": 48, "range_cm-1": [0, 346], "kinetic_energy_percent": {"O": 44, "Ag": 25, "Cu": 23}}, {"branches": 4, "range_cm-1": [383, 425], "kinetic_energy_percent": {"O": 92}}, {"branches": 4, "range_cm-1": [450, 495], "kinetic_energy_percent": {"O": 89}}, {"branches": 4, "range_cm-1": [506, 531], "kinetic_energy_percent": {"O": 70, "P": 28}}, {"branches": 4, "range_cm-1": [541, 583], "kinetic_energy_percent": {"O": 72, "P": 25}}, {"branches": 4, "range_cm-1": [590, 635], "kinetic_energy_percent": {"O": 74, "P": 22}}, {"branches": 8, "range_cm-1": [883, 979], "kinetic_energy_percent": {"O": 77, "P": 23}}, {"branches": 8, "range_cm-1": [1019, 1097], "kinetic_energy_percent": {"O": 64, "P": 36}}], "zero_point_energy_meV_per_atom": 75.8, "vibrational_free_energy_meV_per_atom": {"50 K": 75, "100 K": 73, "200 K": 60, "298 K": 41, "600 K": -53, "1000 K": -231}, "vibrational_entropy_J_per_K_mol_atoms": {"50 K": 2.8, "100 K": 7.6, "200 K": 15.9, "298 K": 22.4, "600 K": 36.6, "1000 K": 48.4}, "isochoric_heat_capacity_J_per_K_mol_atoms": {"50 K": 4.8, "100 K": 9.3, "200 K": 14.7, "298 K": 17.9, "600 K": 22.3, "1000 K": 23.8}, "isochoric_specific_heat_at_298_K_J_per_g_K": 0.47, "mean_on_site_force_constant_N_per_m": {"Ag": 56, "Cu": 197, "P": 921, "O": 319}, "rms_displacement_along_one_axis_at_298_K_Å": {"Ag": 0.125, "Cu": 0.104, "P": 0.079, "O": 0.107}, "rms_displacement_along_one_axis_at_0_K_Å": {"Ag": 0.047, "Cu": 0.046, "P": 0.041, "O": 0.061}, "rms_displacement_by_axis_at_298_K_Å": {"Ag": {"a": 0.111, "b": 0.137, "c": 0.119}, "Cu": {"a": 0.112, "b": 0.079, "c": 0.107}, "P": {"a": 0.082, "b": 0.07, "c": 0.08}, "O": {"a": 0.11, "b": 0.102, "c": 0.104}}}, "structure": {"cell": {"a": 7.865, "b": 5.594, "c": 7.535, "beta": 98.68}, "sites": [["Ag", "4e", 0.0688, 0.1195, 0.3071], ["Cu", "4e", 0.4076, 0.1203, 0.6384], ["P", "4e", 0.2754, 0.6172, 0.4912], ["O", "4e", 0.1053, 0.7473, 0.4892], ["O", "4e", 0.2723, 0.0143, 0.8123], ["O", "4e", 0.3109, 0.0592, 0.1519], ["O", "4e", 0.4274, 0.6965, 0.0192]], "relaxed_in": "r²SCAN", "starting_structure": "a measured one from the Crystallography Open Database"}, "ground_state": {"method": "r²SCAN", "program": "dft", "energy_above_hull_meV_per_atom": 3, "magnetic_order": "antiferromagnetic"}, "notes_on_the_results": {"notes": ["The optical frequencies at Γ are without the shift of the longitudinal modes, which takes none above the highest.", "The zone's boundary is listed only where a wave doubles the cell. The softest mode there has 39% of its kinetic energy on Cu, 26% on O, 22% on Ag and 12% on P.", "The forces are those of its calculated antiferromagnetic order at 0 K.", "The remaining notes are on the crystal's structure and ground state.", "Without a U, the gap in r²SCAN of a compound with moments on an open d shell can be several times too narrow."]}, "run_times": {"this_property": ["r²SCAN single point, 190 runs (spin-polarised): from 25 s (28 atoms, 64 k-points) to 2.2 min (56 atoms, 32 k-points) on 16 vCPUs (AMD EPYC), summing to 3.5 h.", "PBEsol+U single point, 2 runs (28 atoms, 32 k-points, spin-polarised): 44 to 46 s each on 4 vCPUs (AMD EPYC).", "PBEsol+U single point, 2 runs (28 atoms, spin-polarised): 50 s (128 k-points) and 50 s (120 k-points) on 16 vCPUs (AMD EPYC).", "PBEsol+U search for the lowest filling of the orbitals (28 atoms, 12 k-points, spin-polarised, light settings): 41 s on 4 vCPUs (AMD EPYC).", "PBEsol+U relaxation (28 atoms, 54 k-points, spin-polarised, 9 steps): 64 s on 16 vCPUs (AMD EPYC).", "PBEsol+U single point with band energies, 3 runs (28 atoms, 120 k-points, spin-polarised): from 40 s (bands at 9 k-points) to 1.9 min (bands at 128 k-points) on 16 vCPUs (AMD EPYC), summing to 3.4 min.", "PBEsol+U DFPT permittivity and Born charges with their ground state (28 atoms, 120 k-points, further k-points of its own for the field's response, spin-polarised): 4.5 min on 16 vCPUs (AMD EPYC).", "phonopy, phonon spectrum and thermal properties from given force constants (28 atoms): 10 s on 4 vCPUs (AMD EPYC).", "phonopy, phonon density of states from given force constants (28 atoms): 4 s on 4 vCPUs (AMD EPYC).", "phonopy, phonon dispersion from given force constants (28 atoms): 2 s on 4 vCPUs (AMD EPYC).", "Together these used 60 vCPU-hours."]}}